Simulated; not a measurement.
{"formula": "Cs2BaThS4", "space_group": "P2/m", "property": "lattice thermal conductivity", "of": {"temperature_K": 600}, "method": {"name": "the phonons' Boltzmann equation with three-phonon, four-phonon and isotope scattering, and wave-like tunnelling between branches, on forces from r²SCAN+rVV10", "program": "The DFT code, phono3py 4.13 and FourPhonon 1.3, with our own scripts for the force constants", "known_error": "In our tests near 300 K, some in PBEsol, crystals that were too anharmonic for this method or had imaginary modes came out at 0.3 to 4 times the measured value."}, "notes": ["The crystal is taken as perfectly ordered, and any mixing of its elements on one kind of site, as in a solid solution, would usually lower the conductivity, and greatly if their masses differ widely.", "An element's sites are numbered in the order in which the structure lists them.", "Wavevectors q are in the reciprocal axes of the conventional cell.", "The vibrations are calculated without spin–orbit coupling, which can shift them with such heavy atoms.", "The remaining notes are on the crystal's structure and ground state.", "The gap in r²SCAN+rVV10 is typically 20 to 30% too narrow, by our tests."], "caution": "Some of these results are doubtful; see the notes after them.", "structure": {"cell": {"a": 7.734, "b": 4.359, "c": 8.4, "beta": 107.38}, "sites": [["Cs", "1a", 0, 0, 0], ["Cs", "1e", 0.5, 0.5, 0], ["Ba", "1f", 0, 0.5, 0.5], ["Th", "1g", 0.5, 0, 0.5], ["S", "2m", 0.2674, 0, 0.6932], ["S", "2n", 0.296, 0.5, 0.3117]], "relaxed_in": "r²SCAN+rVV10", "starting_structure": "a calculated one from the Alexandria database"}, "values": {"conductivity_W_per_m_K": null}, "ground_state": {"method": "r²SCAN+rVV10", "program": "dft", "energy_above_hull_meV_per_atom": 0, "magnetic_order": "none"}, "notes_on_the_results": {"notes": ["The conductivity isn't settled, since in displacements as large as thermal motion's at 600 K the cubic forces are 30.1% of the harmonic ones, and we trust force constants of the lattice at rest only up to 30%. Its phonons' widths are on average 4.7% of their frequencies. The fitted force constants give no imaginary phonon.", "The solution itself came to 0.86 W/(m K), as a mean over directions. That and the figures below may be far off, and count as no values. In our tests, crystals that were too anharmonic mostly came out at 0.4 to 0.9 times their measured conductivities, but CuI at 4 times. The force constants were fitted to the forces in 178 randomly displaced supercells, with Born charges found by perturbation theory with r²SCAN.", "By direction, the solution came to 0.83 W/(m K) along a, 1.11 along b and 0.66 along c, and its principal values are 0.64, 0.83 and 1.11. The lowest lies 1° from the normal to a and b.", "The heat capacity is 1.21 MJ/(m³ K). In displacements as large as classical thermal motion's, the cubic forces are 30% of the harmonic ones. The strongest bonds set that figure, which says little of a loosely held atom. Over all the modes, most of which carry little heat, the phonons' widths are on average 4.7% of their frequencies, and would be 2.6% without four-phonon scattering. Four-phonon collisions make 24% of the scattering of those that carry the heat.", "Half of the heat is carried by phonons below 44 cm⁻¹, and nine tenths below 111, in a spectrum that reaches 291 and whose widest gap runs from 133 to 152. Half is carried by free paths of over 5.8 nm, in modes that hold 2.7% of the heat capacity. Half is carried by phonons that are faster than 1.6 km/s, and half by those that live longer than 4.3 ps. These medians follow whichever modes still carry the heat, so more scattering can raise them.", "By frequency, in steps of 20 cm⁻¹ from zero, the shares of the heat are 23, 24, 16, 15, 10, 3, 1, 0, 1 and 2%, with 5% above 200. By branch, counted from the lowest at each wavevector, the first 6 carry 18, 17, 17, 3, 5 and 5%, and the other 18 together 35%.", "These are the 8 modes with the largest shares of the heat on this mesh of 1,377 wavevectors, each with its number of equivalent wavevectors, its frequency, speed and lifetime, and their joint share: branch 3 at q = (0, 1/17, 0), ×2, 17 cm⁻¹, 3.7 km/s, 32 ps, 2.4%; branch 3 at q = (1/9, 0, 0), ×2, 18 cm⁻¹, 3.5 km/s, 29 ps, 2.1%; branch 3 at q = (0, 0, 1/9), ×2, 16 cm⁻¹, 3.5 km/s, 27 ps, 1.8%; branch 2 at q = (1/9, 0, −1/9), ×2, 11 cm⁻¹, 1.9 km/s, 80 ps, 1.7%; branch 1 at q = (0, 1/17, 1/9), ×4, 12 cm⁻¹, 2.1 km/s, 39 ps, 1.6%; branch 1 at q = (1/9, 0, −1/9), ×2, 10 cm⁻¹, 1.8 km/s, 80 ps, 1.5%; branch 3 at q = (1/9, 1/17, −1/9), ×4, 25 cm⁻¹, 3.1 km/s, 13 ps, 1.2%; branch 3 at q = (1/9, 1/17, 0), ×4, 26 cm⁻¹, 3.6 km/s, 9.2 ps, 1.2%. The modes nearest Γ also stand for the longer waves that the mesh misses, so their shares, and those of the lowest frequencies, depend on the mesh. The four-phonon rates are sampled at random, so the lifetime and share of a mode that is scattered mostly that way can be far off.", "It would be 42% higher without four-phonon scattering, the same with one isotope of each element, and 1% lower by relaxation times, which treat every collision as resisting the flow. Tunnelling between modes gives 13% of it, or 0.12 W/(m K), which is left out of the shares of the heat above. Our own correction for the longest sound waves, which phono3py's mesh samples poorly, gives 8% of the conductivity. In grains of 100 nm, whose walls scatter every phonon, it is 0.74 W/(m K), or 86% as much. That includes 0.12 W/(m K) of tunnelling, which was calculated again with the walls' scattering added to the modes' widths. Of the heat in those grains, tunnelling aside, half is carried below 52 cm⁻¹ and nine tenths below 124, and the lowest three branches carry 45%. With tunnelling, the conductivity within such a grain is 0.70 W/(m K) along a, 0.98 along b and 0.55 along c. Tunnelling isn't calculated again for the mean values without four-phonon scattering and with one isotope of each element, but is held at 0.12 W/(m K).", "By the fitted force constants, the lowest optical mode at Γ is 40 cm⁻¹, with 73% of its kinetic energy on Cs (71% on Cs1) and 13% on Th; and the lowest mode of the waves that double the cell, at q = (1/2, 0, 1/2), is 29 cm⁻¹, with 54% of its kinetic energy on Cs (54% on Cs2), 33% on Ba and 13% on S (10% on S1). Under 40 cm⁻¹ the fit can be off by tens of cm⁻¹, and can hide a weak instability. A mode can be low because its atoms are heavy, so these shares needn't show which atom is held most loosely.", "At 600 K its phonons are strongly damped. Heat then also shifts their frequencies, which is left out, and can change the value by a third or more.", "A separate calculation of its harmonic spectrum, by frozen waves, found no imaginary mode at its own wavevectors."]}, "run_times": {"this_property": ["Drawing of randomly displaced supercells: 1 s on 4 vCPUs (AMD EPYC).", "r²SCAN+rVV10 single point, 132 runs: from 6 s (32 atoms, 2×2×2 k-mesh) to 29 s (40 atoms, 2×2×2 k-mesh) on 16 vCPUs, summing to 29 min.", "r²SCAN+rVV10 single point, 50 runs: from 18 s to 39 s (both of those: 24 atoms, 2×2×2 k-mesh) on 4 vCPUs (Intel Xeon), summing to 22 min.", "r²SCAN DFPT permittivity and Born charges with their ground state (8 atoms, 54 k-points, further k-points of its own for the field's response): 24 s on 16 vCPUs (Intel Xeon).", "phono3py and FourPhonon, phonon Boltzmann transport with three-phonon scattering and randomly sampled four-phonon processes, after a fit of force constants to given forces (8 atoms, 1,377 three-phonon q-points): 7.7 min on 16 vCPUs (AMD EPYC).", "Together these used 11 vCPU-hours."]}}